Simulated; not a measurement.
{"formula": "CeIn2GaBr6", "space_group": "P2_1/c", "property": "relaxed structure and formation energy", "method": {"name": "r²SCAN+U (U = 1 eV on Ce)", "program": "dft", "known_error": "On oxides and halides of Ce and uranium in our tests, it missed measured formation enthalpies by 0.04 eV per atom on average."}, "notes": ["A learned potential took the relaxation's first steps, and DFT finished it. No distortion of lower symmetry was looked for, except any that an order of spins or orbitals brings, so the crystal may be unstable against one.", "The hull is built from a list of measured and predicted phases of these elements, in the same method. Most of those were relaxed by a learned potential and then loosely by DFT, which in a few left the potential's cell as it was.", "The energies of the metals with a U, and of O₂, F₂ and Cl₂, each have a shift that is fitted to measured formation enthalpies.", "A label such as Br1 counts that element's sites, in the structure's order.", "Our list of phases has no other structure of this formula, so none was compared.", "The electrons with a U may settle in several states, and this is the lowest that a search found in this cell. The moment on Ce is the spin alone, without the orbital moment, which opposes the spin and is usually larger.", "In our tests on UO₂, CeO₂ and CeF₃, the gap in r²SCAN+U was about 1 to 3 eV too narrow (against the measured gaps in Chen and Kaltsoyannis, J. Phys. Chem. C 126, 11426, 2022; Lukens et al., Chemical Science, 2023; and Itoh et al., Journal of Luminescence, 2009).", "r²SCAN+U can choose the wrong magnetic order, or give one to a crystal that really has none."], "caution": "Some of these results are doubtful; see the notes after them.", "structure": {"cell": {"a": 7.567, "b": 8.462, "c": 13.026, "beta": 121.62}, "sites": [["Ce", "2a", 0, 0, 0], ["In", "4e", 0.299, 0.0894, 0.7646], ["Ga", "2d", 0.5, 0, 0.5], ["Br", "4e", 0.1023, 0.0484, 0.2476], ["Br", "4e", 0.2318, 0.7038, 0.0689], ["Br", "4e", 0.3731, 0.1706, 0.0486]], "relaxed_in": "r²SCAN+U (U = 1 eV on Ce)", "before_relaxation": {"source": "a calculated one from the Alexandria database", "space_group": "P2_1/c", "cell": {"a": 7.751, "b": 8.446, "c": 13.318, "beta": 122.37}, "sites": [["Ce", "2a", 0, 0, 0], ["In", "4e", 0.2991, 0.0841, 0.7708], ["Ga", "2d", 0.5, 0, 0.5], ["Br", "4e", 0.1083, 0.0503, 0.2445], ["Br", "4e", 0.2467, 0.7108, 0.0735], ["Br", "4e", 0.3619, 0.1764, 0.0476]]}}, "values": {"formation_energy_eV_per_atom": -1.287, "energy_above_hull_meV_per_atom": 66, "band_gap_eV": 2.1, "gap_is_direct": true, "least_direct_gap_eV": 2.1, "density_g_per_cm3": 4.3, "volume_Å3_per_atom": 35.52, "magnetic_order": "ferromagnetic", "kind_of_order_is_decided_in_this_method": false, "net_moment_μB_per_formula_unit": 1.0, "dimensions_of_bonding": 3, "is_polar": false, "nearest_neighbours_Å": {"Ce–Br": 2.92, "Ga–Br": 3.11, "In–Br": 3.18}, "neighbours": {"Ce": "6 Br (4 at 2.92 and 2 at 2.93 Å) [CeBr₆ octahedron]", "In": "7 Br at 3.18 to 3.74 Å [1 more Br at 4.20 Å]", "Ga": "6 Br (2 at 3.11, 2 at 3.12 and 2 at 3.13 Å) [GaBr₆ octahedron, angles 82 to 98°]", "Br1": "1 Ce at 2.92 Å, 1 Ga at 3.11 Å and 2 In at 3.18 and 3.36 Å", "Br2": "1 Ce at 2.92 Å, 1 Ga at 3.13 Å and 2 In at 3.40 and 3.51 Å", "Br3": "1 Ce at 2.93 Å, 1 Ga at 3.12 Å and 3 In (1 at 3.25, 1 at 3.51 and 1 at 3.74 Å)"}, "lowest_mixture_of_other_formulas": [{"formula": "CeIn2Br5", "space_group": "Pnma", "share_of_atoms": 0.6, "formation_energy_eV_per_atom": -1.519, "structure_is_from": "Alexandria"}, {"formula": "InGaBr3", "space_group": "P2_1/c", "share_of_atoms": 0.25, "formation_energy_eV_per_atom": -0.865, "structure_is_from": "OQMD"}, {"formula": "CeBr3", "space_group": "P6_3/m", "share_of_atoms": 0.1, "formation_energy_eV_per_atom": -2.246, "structure_is_from": "the Materials Project"}, {"formula": "Ga", "share_of_atoms": 0.05}], "energy_above_that_mixture_meV_per_atom": 66}, "notes_on_the_results": {"notes": ["Through its 6 Br, Ce shares edges with 6 In, and corners with 2 In and 6 Ga. Through its 7 Br, In shares a face with 1 Ga, edges with 3 Ce, 3 In and 1 Ga, and corners with 1 Ce, 4 In and 2 Ga. Through its 6 Br, Ga shares faces with 2 In, edges with 2 In, and corners with 6 Ce and 4 In.", "The formation energy is relative to Ce's fitted energy, tetragonal In, α-Ga and solid Br₂.", "The magnetic order is undecided, since the lowest states are too close to rank with confidence. The spins lie 7.6 Å or more apart and hardly couple, so they would be paramagnetic at all but the lowest temperatures.", "Occupations of the f shells' natural orbitals, out of 1 for each spin, with U = 1 eV on Ce: Ce, majority 1.00, 0.04 × 2, 0.03, 0.01 × 3 and minority 0.02 × 3, 0.01 × 3, 0.00.", "The band gap is direct, at Γ. Both edges of the gap belong to the majority spin. The conduction bands are as low at the zone-boundary point k = (0.5, 0.5, −0.5), to within 0.01 eV. Here k is in the reciprocal axes of the conventional cell."]}, "run_times": {"relaxation_and_ground_state": ["The learned potential PET-MAD, first guess at the structure, which DFT may not use (20 atoms): 18 s on 4 vCPUs (AMD EPYC).", "r²SCAN+U single point, 10 runs (spin-polarised): from 21 s (20 atoms, 18 k-points, light settings) to 4.8 min (20 atoms, 18 k-points) on 16 vCPUs (Intel Xeon), summing to 10 min.", "r²SCAN+U single point, 4 runs (20 atoms, light settings): from 50 s (8 k-points, spin-polarised) to 1.7 min (12 k-points) on 4 vCPUs (Intel Xeon), summing to 4.7 min.", "r²SCAN+U search for the lowest filling of the orbitals, 2 runs (20 atoms, 4 k-points, spin-polarised, light settings): 51 s to 7.1 min each on 4 vCPUs.", "r²SCAN+U relaxation, 3 runs (20 atoms, spin-polarised): from 2.8 min (60 k-points, 2 steps) to 5.2 min (18 k-points, 8 steps) on 16 vCPUs (Intel Xeon), summing to 11 min.", "r²SCAN+U single point with band energies, 2 runs (20 atoms, 60 k-points, spin-polarised): 68 s (bands at 27 k-points) and 1.8 min (bands at 45 k-points) on 16 vCPUs (Intel Xeon).", "Together these used 7.4 vCPU-hours."]}}